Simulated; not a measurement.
{"conductor": "PtAl (B20)", "space_group": "P2_13 (198)", "shape": "a free-standing (111) film whose faces are the two unlike sides of one cut, with the upper ending in Pt that, as cut, lies 0.87 Å above the next layer, of Al", "atoms_in_the_bare_cut's_repeat": "Al8Pt8", "nominal_thickness_nm_at_r²SCAN's_lattice": 0.56, "series": ["The (111) films of PtAl (B20) whose faces are the two unlike sides of one cut, with the upper ending in Pt that, as cut, lies 0.87 Å above the next layer, of Al"], "about": "The ballistic conductance counts the channels that are open along the current, with the atoms at rest. It's the most that this perfect periodic structure could pass, with ideal contacts, and isn't a resistivity: a real line conducts far less once it's longer than a mean free path, and roughness can scatter its surface's states most.", "method": "Plane-wave PAW DFT in VASP, in r²SCAN, PBEsol, RPBE and PBEsol+SOC, at 450 eV, with the datasets Al and Pt, about 15 Å of vacuum and no dipole correction. The structure is r²SCAN's, and in PBEsol and RPBE it's scaled evenly to that method's own bulk volume, without being relaxed again. PBEsol+SOC adds spin–orbit coupling to PBEsol's converged potential, without further self-consistency. The self-consistent run, which gives the work function, has a Gaussian smearing of 0.06 eV, and k-points that span 60 Å or more. In its fixed potential we took the bands and their slopes at 374 k-points in r²SCAN, on a mesh that is 2 times as fine near the Fermi level. Our own script then continued each level linearly across its cell of that mesh, found the chemical potential at 300 K, and averaged the number of open channels over the electrons' energies. The bulk's values are calculated likewise, along the same direction. The nominal thickness is that of a layer that holds the conductor's atoms at the bulk's mean volume for an atom. The excess energy is at 0 K, over as much of the bulk crystal as its atoms make. 1 fΩ m² is 10⁻¹⁵ Ω m², and one quantum is 77.5 µS.", "structure_found_by": "It's a flat cut through the crystal. It keeps r²SCAN's bulk lattice along its plane, in the shortest repeat. PBEsol relaxed all its atoms, both as cut and from a shaken start with no symmetry. The shaken one ended no lower, to within 6 meV, so r²SCAN then relaxed the other. Longer repeats and other packings weren't searched, so it needn't be the lowest form, and a real film might reconstruct or break up. r²SCAN's relaxation has 0.1 eV of smearing, and k-points that span 40 Å or more. With those it also tried a start with parallel moments and one with mixed signs. No moment of 0.1 μB stayed that lowers the cell by 3 meV, so the final runs start with no spin.", "tests": "Our sums gave free electrons' exact conductance within 1% in one, two and three dimensions, but they can miscount at a node or a small gap, usually upwards, unless the mesh there is very fine. Several metals' bulk conductances are within about 1% of those that a second code, our DFT code, gave by another method, and CoSi's and CuAl2's within 3%. A finer mesh moved most tested bulks' by at most about 1%. In seven films, of Cu, Ru, Mo, NiAl, MoP, CoSi and NbAs, a cutoff of 600 eV, 5 Å more vacuum, denser k-points or a finer mesh for the bands moved r²SCAN's conductance by at most 1.1%, its excess energy by 0.4% and its work function by 0.03 eV (0.7%). ", "lab_check": "The conductance hasn't been checked against measurements. The work functions missed our check, on 24 clean faces of ten elements, in films of 1.5 nm or more, against Derry, Kern and Worth's recommended values (as arXiv:1902.07811 quotes them). On average r²SCAN's were 0.28 eV (5.9%) off, PBEsol's 0.20 eV (4.2%) and RPBE's 0.41 eV (8.7%), mostly too low, where our mark was 5%. Their changes between faces were 38 to 43% off, against a mark of 35%, though about 89% had the right sign.", "results": {"r²SCAN": {"ballistic_conductance_along": {"[10-1]": {"in_quanta_of_2e2_over_h_per_nm_of_width": 3.34, "per_area_of_the_cross_section_per_fOhm_m2": 0.459, "the_bulk's_per_fOhm_m2": 0.196, "over_the_bulk's": 2.35, "quanta_with_the_chemical_potential_shifted_by_eV": {"-0.2": 3.24, "-0.1": 3.87, "+0.1": 2.49, "+0.2": 2.54}, "conductivity_over_the_bulk's_if_all_states_had_one_lifetime": 1.75}, "[1-21]": {"in_quanta_of_2e2_over_h_per_nm_of_width": 3.28, "per_area_of_the_cross_section_per_fOhm_m2": 0.452, "the_bulk's_per_fOhm_m2": 0.2, "over_the_bulk's": 2.26, "quanta_with_the_chemical_potential_shifted_by_eV": {"-0.2": 3.33, "-0.1": 3.89, "+0.1": 2.45, "+0.2": 2.54}, "conductivity_over_the_bulk's_if_all_states_had_one_lifetime": 1.75}}, "density_of_states_at_the_chemical_potential_per_eV_and_atom_of_the_conductor": 0.372, "the_bulk's_density_of_states": 0.136, "mean_of_the_two_faces'_work_functions_eV": 4.76, "excess_energy_eV_per_atom": 0.617, "excess_energy_per_nominal_surface_J_m2": 1.92}, "PBEsol": {"lengths_scaled_by": 0.9981, "ballistic_conductance_along": {"[10-1]": {"in_quanta_of_2e2_over_h_per_nm_of_width": 3.34, "per_area_of_the_cross_section_per_fOhm_m2": 0.46, "the_bulk's_per_fOhm_m2": 0.203, "over_the_bulk's": 2.27, "quanta_with_the_chemical_potential_shifted_by_eV": {"-0.2": 3.42, "-0.1": 3.81, "+0.1": 2.43, "+0.2": 2.64}, "conductivity_over_the_bulk's_if_all_states_had_one_lifetime": 1.66}, "[1-21]": {"in_quanta_of_2e2_over_h_per_nm_of_width": 3.28, "per_area_of_the_cross_section_per_fOhm_m2": 0.452, "the_bulk's_per_fOhm_m2": 0.207, "over_the_bulk's": 2.18, "quanta_with_the_chemical_potential_shifted_by_eV": {"-0.2": 3.52, "-0.1": 3.82, "+0.1": 2.4, "+0.2": 2.63}, "conductivity_over_the_bulk's_if_all_states_had_one_lifetime": 1.66}}, "density_of_states_at_the_chemical_potential_per_eV_and_atom_of_the_conductor": 0.398, "the_bulk's_density_of_states": 0.149, "mean_of_the_two_faces'_work_functions_eV": 4.78, "excess_energy_eV_per_atom": 0.645, "excess_energy_per_nominal_surface_J_m2": 2.01}, "RPBE": {"lengths_scaled_by": 1.0133, "ballistic_conductance_along": {"[10-1]": {"in_quanta_of_2e2_over_h_per_nm_of_width": 3.4, "per_area_of_the_cross_section_per_fOhm_m2": 0.462, "the_bulk's_per_fOhm_m2": 0.226, "over_the_bulk's": 2.04, "quanta_with_the_chemical_potential_shifted_by_eV": {"-0.2": 3.41, "-0.1": 3.79, "+0.1": 2.43, "+0.2": 2.67}, "conductivity_over_the_bulk's_if_all_states_had_one_lifetime": 1.55}, "[1-21]": {"in_quanta_of_2e2_over_h_per_nm_of_width": 3.35, "per_area_of_the_cross_section_per_fOhm_m2": 0.454, "the_bulk's_per_fOhm_m2": 0.231, "over_the_bulk's": 1.97, "quanta_with_the_chemical_potential_shifted_by_eV": {"-0.2": 3.51, "-0.1": 3.82, "+0.1": 2.39, "+0.2": 2.65}, "conductivity_over_the_bulk's_if_all_states_had_one_lifetime": 1.55}}, "density_of_states_at_the_chemical_potential_per_eV_and_atom_of_the_conductor": 0.422, "the_bulk's_density_of_states": 0.185, "mean_of_the_two_faces'_work_functions_eV": 4.59, "excess_energy_eV_per_atom": 0.514, "excess_energy_per_nominal_surface_J_m2": 1.56}, "PBEsol+SOC": {"lengths_scaled_by": 0.9981, "ballistic_conductance_along": {"[10-1]": {"in_quanta_of_2e2_over_h_per_nm_of_width": 2.8, "per_area_of_the_cross_section_per_fOhm_m2": 0.386, "the_bulk's_per_fOhm_m2": 0.199, "over_the_bulk's": 1.94, "quanta_with_the_chemical_potential_shifted_by_eV": {"-0.2": 2.88, "-0.1": 3.13, "+0.1": 2.31, "+0.2": 2.49}, "conductivity_over_the_bulk's_if_all_states_had_one_lifetime": 1.31}, "[1-21]": {"in_quanta_of_2e2_over_h_per_nm_of_width": 2.78, "per_area_of_the_cross_section_per_fOhm_m2": 0.383, "the_bulk's_per_fOhm_m2": 0.201, "over_the_bulk's": 1.91, "quanta_with_the_chemical_potential_shifted_by_eV": {"-0.2": 2.94, "-0.1": 3.16, "+0.1": 2.29, "+0.2": 2.48}, "conductivity_over_the_bulk's_if_all_states_had_one_lifetime": 1.31}}, "density_of_states_at_the_chemical_potential_per_eV_and_atom_of_the_conductor": 0.466, "the_bulk's_density_of_states": 0.167}}, "agreement_on_the_conductance_per_area": {"[10-1]": {"range_across_methods_as_percent_of_their_mean": 17, "it_is": "above the bulk's in every method"}, "[1-21]": {"range_across_methods_as_percent_of_their_mean": 16, "it_is": "above the bulk's in every method"}}, "inside_the_film": {"about": "In r²SCAN. The shares of the conductance along [10-1] weigh each state by its projections on the atoms' spheres, which favour d orbitals.", "layers": 8, "spacings_of_the_top_layers_in_the_bulk_and_here_A": [[0.87, 0.586], [0.875, 0.834], [0.88, 0.958]], "percent_of_the_conductance_by_layer_from_the_top": [["Pt", 8.1], ["Al3", 5.1], ["Pt3", 25.9], ["Al", 1.1], ["Pt", 13.9], ["Al3", 5.3], ["Pt3", 37.6], ["Al", 3.0]]}, "structure_in_r²SCAN": {"repeat_A": [[6.8977, 0.0, 0.0], [3.4488, 5.9736, 0.0]], "currents'_directions": {"[10-1]": [1.0, 0.0, 0.0], "[1-21]": [0.0, -1.0, 0.0]}, "atoms_A": [["Al", 3.449, 1.991, 7.783], ["Pt", 1.705, 0.264, 8.418], ["Pt", 2.825, 4.365, 8.418], ["Pt", 5.816, 1.344, 8.418], ["Al", 5.206, 3.721, 9.114], ["Al", 7.517, 5.578, 9.114], ["Al", 7.97, 2.648, 9.114], ["Pt", 3.449, 1.991, 10.375], ["Al", 0.0, 0.0, 10.235], ["Pt", 8.571, 4.131, 11.193], ["Pt", 6.189, 2.459, 11.193], ["Pt", 5.933, 5.357, 11.193], ["Al", 1.585, 1.736, 12.027], ["Al", 4.16, 3.732, 12.027], ["Al", 4.601, 0.505, 12.027], ["Pt", 0.0, 0.0, 12.613]]}, "run_times": ["r²SCAN relaxation of a bulk crystal, in VASP, 2 runs (8 atoms): 48 to 188 s each on 16 vCPUs (AMD EPYC).", "r²SCAN bands of a bulk crystal, in VASP (8 atoms): 1,477 s on 32 vCPUs (AMD EPYC).", "PBEsol relaxation of a bulk crystal, in VASP, 2 runs (8 atoms): 23 to 57 s each on 16 vCPUs (AMD EPYC, Intel Xeon).", "PBEsol bands of a bulk crystal, in VASP (8 atoms): 867 s on 32 vCPUs (Intel Xeon).", "RPBE relaxation of a bulk crystal, in VASP, 2 runs (8 atoms): 16 to 48 s each on 16 vCPUs (Intel Xeon).", "RPBE bands of a bulk crystal, in VASP (8 atoms): 452 s on 32 vCPUs (AMD EPYC).", "PBEsol bands with spin–orbit coupling of a bulk crystal, in VASP (8 atoms): 1,218 s on 32 vCPUs (Intel Xeon).", "PBEsol relaxation of a film, in VASP, 2 runs (16 atoms): 258 to 841 s each on 32 vCPUs (AMD EPYC).", "r²SCAN relaxation of a film, in VASP (16 atoms): 396 s on 32 vCPUs (Intel Xeon).", "r²SCAN single point of a film, in VASP, 2 runs (16 atoms): 303 to 704 s each on 32 vCPUs (AMD EPYC, Intel Xeon).", "r²SCAN bands of a film, in VASP (16 atoms): 7,847 s on 32 vCPUs (AMD EPYC).", "r²SCAN single point of a bulk crystal, in VASP (8 atoms): 364 s on 16 vCPUs (AMD EPYC).", "PBEsol bands of a film, in VASP (16 atoms): 2,748 s on 32 vCPUs (AMD EPYC).", "PBEsol single point of a bulk crystal, in VASP (8 atoms): 191 s on 16 vCPUs (AMD EPYC).", "RPBE bands of a film, in VASP (16 atoms): 2,099 s on 32 vCPUs (AMD EPYC).", "RPBE single point of a bulk crystal, in VASP (8 atoms): 112 s on 16 vCPUs (AMD EPYC).", "PBEsol bands with spin–orbit coupling of a film, in VASP (16 atoms): 7,888 s on 32 vCPUs (AMD EPYC)."]}